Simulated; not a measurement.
{"formula": "Nd(SO4)(OH)", "space_group": "P2_1/c", "property": "orbital make-up of the electronic states", "method": {"name": "r²SCAN, with Löwdin's projections of the states", "program": "our DFT code", "known_error": "In our tests on 61 crystals, our DFT code and VASP agreed within 0.05 eV on a centre and 1 point on a share nine times in ten, but another choice of orbitals often changes a share by 10 to 60% of itself, and typically moves a centre by 0.1 eV, or by 0.3 for an early metal's d and 0.7 for a metal's p."}, "notes": ["Our DFT code projects the states on free atoms' orbitals, made orthogonal by Löwdin's method, and our own script averages over energy, so counts and shares are approximate.", "A shell's centre is the mean energy of the middle 80% of its filled states, over all its element's atoms, and its marks are the means around their 10% and 90% points. Its count includes its share of the bonds, so a formally empty shell has one too.", "What a shell has below the lowest energy that is counted, as in the 2s bands of N, O and F, is left out, so its count can be short.", "Energies are from the valence-band top, and states are counted down to −12 eV. A shell may have gaps between its marks, so its centre is a mean and needn't be a level. Weight in a distant band can pull a mark far out, and the centre too.", "The shares of the highest filled and the lowest empty state are means over any states that are degenerate with them. Those within 0.3 eV can differ, since a flatter band nearby can outweigh that state.", "The rest of the states lies in shells that aren't named, such as most elements' outer s, or in no orbital, as between the atoms. Most metals' empty p shells aren't projected on, so their neighbours' counts and shares take in part of that weight.", "The d shell of Nd is wide enough to take in part of the neighbours' states, so its weight in the filled states can be too high.", "The remaining notes are on the crystal's structure and ground state.", "Nd is calculated as trivalent, with its 4f electrons held in the core, so their moment and levels are left out. Its PAW file is pslibrary's, regenerated with an added f projector that was set by agreement with VASP.", "The gap in r²SCAN is usually too narrow, but the 4f levels that are left out, above all Pr's and Tb's, can really lie inside a wide gap, and make the real one narrower still."], "values": {"filled_shells": {"Nd 5d": {"electrons_per_atom": 1.1, "centre_eV": -3.25, "lower_mark_eV": -7.2, "upper_mark_eV": -0.7}, "H 1s": {"electrons_per_atom": 0.3, "centre_eV": -4.64, "lower_mark_eV": -5.5, "upper_mark_eV": -3.4}, "S 3p": {"electrons_per_atom": 1.2, "centre_eV": -6.08, "lower_mark_eV": -6.6, "upper_mark_eV": -4.0}, "O 2p": {"electrons_per_atom": 4.9, "centre_eV": -2.55, "lower_mark_eV": -6.4, "upper_mark_eV": -0.4}}, "shares_within_0.3_eV_of_the_valence_band_top_percent": {"O 2p": 97, "Nd 5d": 1, "the rest": 2}, "shares_within_0.3_eV_of_the_conduction_band_bottom_percent": {"Nd 5d": 83, "O 2p": 5, "S 3p": 2, "H 1s": 1, "the rest": 10}, "shares_of_the_highest_filled_state_percent": {"O 2p": 97, "Nd 5d": 1, "the rest": 2}, "shares_of_the_lowest_empty_state_percent": {"Nd 5d": 82, "O 2p": 5, "S 3p": 1, "H 1s": 1, "the rest": 11}}, "structure": {"cell": {"a": 4.491, "b": 12.491, "c": 7.043, "beta": 111.34}, "sites": [["Nd", "4e", 0.1642, 0.0644, 0.3019], ["H", "4e", 0.2101, 0.6543, 0.9742], ["S", "4e", 0.4052, 0.1455, 0.8869], ["O", "4e", 0.198, 0.0687, 0.9488], ["O", "4e", 0.2278, 0.2455, 0.8185], ["O", "4e", 0.2363, 0.5852, 0.0413], ["O", "4e", 0.3014, 0.6654, 0.4386], ["O", "4e", 0.4717, 0.0963, 0.7157]], "relaxed_in": "r²SCAN", "starting_structure": "a measured one from the Crystallography Open Database"}, "ground_state": {"method": "r²SCAN", "program": "our DFT code", "energy_above_hull_meV_per_atom": 0, "magnetic_order_without_4f_moments": "none"}, "run_times": {"this_property": ["Our DFT code, r²SCAN single point with density of states (32 atoms, 72 k-points, 585-point k-mesh for the density of states): 62 s on 16 vCPUs (AMD EPYC)."]}}